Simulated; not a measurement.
{"material": "TaIr on Ge(110)", "family": "metallic compounds on silicon and germanium", "design": {"semiconductor": "Ge", "face": "(110)", "contact": "TaIr"}, "name": "TaIr on Ge(110)", "semiconductor": "Ge", "semiconductor_face": "(110)", "contact": "TaIr", "contact_structure": "relaxed from COD 1523600", "contact_space_group": "Pmma", "spin": "none, so any magnetic order is left out", "terminating_element": null, "segregated_element": null, "method": "Periodic cells of alternating semiconductor and contact, each with two interfaces and its own orientation of the contact, which takes the strain. The learned potential PET-MAD chose each cell's endings and arrangement. Our DFT code then relaxed all but the semiconductor's middle in r²SCAN (PAW, 480 eV). A barrier joins r²SCAN's Fermi level to the bulk's HSE06 band edges through the electrostatic potential in that middle, with spin–orbit coupling in the valence edge. It and the interface energy are means of the cell's two interfaces. The interface energy is against the bulk semiconductor and the strained contact, whose strain energy is the learned potential's, at the chemical potentials given, which are in the middle of any range that is left free, and against the pure element for any added atoms. That with no reservoir has each cell at the potentials that favour it least, of those that the two crystals allow. A relaxation has settled once its forces are under 0.12 eV/Å and the next step promises under 0.03 eV, or once they are under 0.35 eV/Å and two steps have gained under 0.03 eV.", "check_against_measurements": {"summary": "This method failed its comparison with measurements on such contacts. Against published barriers of 12 compound contacts on Si and Ge, half of them sputtered nitrides and most with one reading, it was 0.30 eV off (root mean square). The difference between two contacts was 0.36 eV off, which is worse than the 0.26 eV of predicting none, and had the right sign in only 7 of 18 pairs that differ by 0.2 eV or more. Three of the nitrides, including the worst miss, had an amorphous layer at the interface, which the calculation lacks, but it fails without them too. SiGe and interface energies are unchecked. So these values are this method's, and aren't known to be a real contact's.", "properties": {}}, "known_limit": "In the comparison with measurements, six of the seven contacts on Ge whose electron barriers were calculated under 0.35 eV measure 0.49 to 0.60 eV. So a low calculated electron barrier on Ge, or a high one for holes, is probably not a real contact's.", "notes": ["every interface is clean and at 0 K; the search lets the outer 3 to 4 Å of each crystal mix, which for a reactive metal can take up most or all of the contact, as that may be only 11 Å thick", "the search is short and can miss the lowest arrangement, and the barriers have no image lowering or band bending", "the k-mesh is shifted to leave out the zone's centre, so states at a band's very edge aren't sampled; a negative barrier means that the Fermi level lies in the band, and its size is rough", "VASP supplied the band edges' small steps from the k-mesh to the true extrema, and the spin–orbit shift"], "caution": "Some of these results are doubtful; see the notes after them.", "electron_barrier_eV": 0.51, "hole_barrier_eV": 0.15, "hse06_band_gap_eV": 0.65, "interface_energy_J_per_m2": 1.24, "interface_energy_with_no_reservoir_J_per_m2": 1.29, "values_are": "means over the cells", "cells_without_a_result": 0, "barrier_standard_error_eV": 0.08, "barrier_standard_error_is": "from the 0.14 eV by which such a contact's cells usually scatter", "chemical_potentials_against_the_elements_eV": {"Ge": 0.0, "Ta": -0.64, "Ir": -0.64}, "cells": [{"contact_face": "(100)", "contact_strains_percent": [2.8, 0.3], "area_angstrom2": 113.9, "formula": "Ge130Ir48Ta48", "electron_barrier_eV": 0.43, "hole_barrier_eV": 0.22, "interface_energy_J_per_m2": 1.22, "k_mesh": [6, 2, 1], "largest_force_eV_per_angstrom": 0.077, "relaxation_settled": true, "thickest_mixed_layer_angstrom": 0.0, "contact_atoms": 96, "contact_atoms_over_3.6_angstrom_from_the_semiconductors": 64, "structure_from_the_learned_potential": {"lattice_angstrom": [[0.0, 5.676, 0.0], [-20.067, 0.0, 0.0], [0.296, 2.924, 39.911]], "species": ["Ta", "Ir", "Ta", "Ta", "Ta", "Ta", "Ta", "Ir", "Ir", "Ir", "Ir", "Ir", "Ta", "Ir", "Ta", "Ir", "Ir", "Ir", "Ir", "Ir", "Ir", "Ta", "Ir", "Ir", "Ta", "Ta", "Ta", "Ta", "Ta", "Ta", "Ta", "Ir", "Ge", "Ge", "Ge", "Ge", "Ge", "Ge", "Ge", "Ge", "Ge", "Ge", "Ge", "Ge", "Ge", "Ge", "Ge", "Ge", "Ge", "Ge", "Ge", "Ge", "Ge", "Ge", "Ge", "Ge", "Ge", "Ge", "Ge", "Ge", "Ge", "Ge", "Ge", "Ge", "Ge", "Ge", "Ge", "Ge", "Ge", "Ge", "Ge", "Ge", "Ge", "Ge", "Ge", "Ge", "Ge", "Ge", "Ge", "Ge", "Ge", "Ge", "Ge", "Ge", "Ge", "Ge", "Ge", "Ge", "Ge", "Ge", "Ge", "Ge", "Ge", "Ge", "Ge", "Ge", "Ge", "Ge", "Ge", "Ge", "Ge", "Ge", "Ge", "Ge", "Ge", "Ge", "Ge", "Ge", "Ge", "Ge", "Ge", "Ge", "Ge", "Ge", "Ge", "Ge", "Ge", "Ge", "Ge", "Ge", "Ge", "Ge", "Ge", "Ge", "Ge", "Ge", "Ge", "Ge", "Ge", "Ge", "Ge", "Ge", "Ge", "Ge", "Ge", "Ge", "Ge", "Ge", "Ge", "Ge", "Ge", "Ge", "Ge", "Ge", "Ge", "Ge", "Ge", "Ge", "Ge", "Ge", "Ge", "Ge", "Ge", "Ge", "Ge", "Ge", "Ge", "Ge", "Ge", "Ge", "Ge", "Ge", "Ir", "Ta", "Ta", "Ta", "Ta", "Ta", "Ta", "Ta", "Ir", "Ir", "Ta", "Ir", "Ir", "Ir", "Ir", "Ir", "Ir", "Ta", "Ir", "Ta", "Ir", "Ir", "Ir", "Ir", "Ir", "Ta", "Ta", "Ta", "Ta", "Ta", "Ir", "Ta", "Ta", "Ta", "Ta", "Ta", "Ta", "Ta", "Ta", "Ta", "Ir", "Ir", "Ir", "Ir", "Ir", "Ir", "Ir", "Ir", "Ir", "Ir", "Ir", "Ir", "Ir", "Ir", "Ir", "Ir", "Ta", "Ta", "Ta", "Ta", "Ta", "Ta", "Ta", "Ta"], "cartesian_positions_angstrom": [[-3.495, 0.587, -16.611], [-18.594, 0.582, -16.565], [-6.041, 4.777, -16.598], [-13.462, 0.475, -16.569], [-11.01, 1.816, -16.565], [-0.978, 2.087, -16.558], [-15.959, 4.827, -16.53], [-11.035, 4.673, -16.536], [-13.557, 3.302, -16.516], [-1.077, 4.9, -16.521], [-8.53, 0.472, -16.516], [-3.569, 3.421, -16.506], [-8.542, 3.264, -16.549], [-16.114, 1.985, -16.498], [-18.48, 3.464, -16.496], [-6.05, 1.958, -16.476], [-7.02, 3.62, -14.414], [-19.575, 2.259, -14.363], [-14.482, 4.901, -14.335], [-4.571, 5.19, -14.367], [-9.461, 2.004, -14.315], [-19.665, 5.225, -14.352], [-2.025, 0.916, -14.301], [-11.99, 0.56, -14.269], [-14.565, 1.907, -14.323], [-17.112, 0.685, -14.297], [-12.071, 3.274, -14.271], [-2.078, 3.857, -14.252], [-9.592, 4.97, -14.283], [-4.507, 2.25, -14.217], [-6.996, 0.778, -14.172], [-16.981, 3.49, -14.145], [-18.157, 2.332, -12.286], [-15.897, 4.772, -12.295], [-0.198, 3.809, -12.174], [-9.971, 3.032, -12.15], [-4.129, 4.125, -12.164], [-2.211, 2.245, -12.137], [-11.883, 4.85, -12.13], [-7.903, 4.525, -12.137], [-6.192, 2.583, -12.102], [-13.852, 3.216, -12.111], [-20.067, 5.443, -10.163], [-14.026, 1.634, -10.122], [-18.104, 1.328, -10.055], [-15.998, 0.1, -10.06], [-9.971, 1.609, -10.073], [-4.079, 5.486, -10.053], [-8.023, 0.069, -10.009], [-2.039, 1.156, -9.987], [-6.002, 1.378, -9.983], [-11.996, 0.242, -9.971], [-2.005, 2.76, -8.069], [-18.064, 2.818, -8.065], [-16.045, 4.284, -8.07], [-12.03, 4.326, -8.057], [-8.02, 4.287, -8.028], [-0.01, 4.219, -8.034], [-6.033, 2.823, -8.01], [-14.033, 2.884, -8.02], [-10.021, 2.902, -8.005], [-4.017, 4.181, -7.996], [-14.047, 1.419, -6.02], [-10.033, 1.419, -6.02], [-6.02, 1.419, -6.02], [-2.007, 1.419, -6.02], [-18.06, 1.419, -6.02], [-12.04, 0.0, -6.02], [-8.027, 0.0, -6.02], [-4.013, 0.0, -6.02], [0.0, 0.0, -6.02], [-16.053, 0.0, -6.02], [-12.04, 4.257, -4.013], [-8.027, 4.257, -4.013], [-4.013, 4.257, -4.013], [0.0, 4.257, -4.013], [-16.053, 4.257, -4.013], [-10.033, 2.838, -4.013], [-6.02, 2.838, -4.013], [-2.007, 2.838, -4.013], [-18.06, 2.838, -4.013], [-14.047, 2.838, -4.013], [-10.033, 1.419, -2.007], [-6.02, 1.419, -2.007], [-2.007, 1.419, -2.007], [-18.06, 1.419, -2.007], [-14.047, 1.419, -2.007], [-8.027, 0.0, -2.007], [-4.013, 0.0, -2.007], [0.0, 0.0, -2.007], [-16.053, 0.0, -2.007], [-12.04, 0.0, -2.007], [-8.027, 4.257, 0.0], [-4.013, 4.257, 0.0], [0.0, 4.257, 0.0], [-16.053, 4.257, 0.0], [-12.04, 4.257, 0.0], [-6.02, 2.838, 0.0], [-2.007, 2.838, 0.0], [-18.06, 2.838, 0.0], [-14.047, 2.838, 0.0], [-10.033, 2.838, 0.0], [-6.02, 1.419, 2.007], [-2.007, 1.419, 2.007], [-18.06, 1.419, 2.007], [-14.047, 1.419, 2.007], [-10.033, 1.419, 2.007], [-4.013, 0.0, 2.007], [0.0, 0.0, 2.007], [-16.053, 0.0, 2.007], [-12.04, 0.0, 2.007], [-8.027, 0.0, 2.007], [-4.013, 4.257, 4.013], [0.0, 4.257, 4.013], [-16.053, 4.257, 4.013], [-12.04, 4.257, 4.013], [-8.027, 4.257, 4.013], [-2.007, 2.838, 4.013], [-18.06, 2.838, 4.013], [-14.047, 2.838, 4.013], [-10.033, 2.838, 4.013], [-6.02, 2.838, 4.013], [-2.007, 1.419, 6.02], [-18.06, 1.419, 6.02], [-14.047, 1.419, 6.02], [-10.033, 1.419, 6.02], [-6.02, 1.419, 6.02], [0.0, 0.0, 6.02], [-16.053, 0.0, 6.02], [-12.04, 0.0, 6.02], [-8.027, 0.0, 6.02], [-4.013, 0.0, 6.02], [-12.052, 4.19, 8.004], [-18.054, 2.912, 7.997], [-8.041, 4.207, 8.016], [-16.039, 4.27, 8.008], [-1.995, 2.873, 8.038], [-14.054, 2.806, 8.03], [-4.005, 4.277, 8.064], [-10.043, 2.767, 8.057], [-0.001, 4.334, 8.07], [-6.027, 2.813, 8.068], [-10.075, 1.175, 9.975], [-16.067, 0.036, 9.985], [-20.032, 0.264, 9.989], [-14.048, 1.348, 10.012], [-17.99, 1.605, 10.054], [-12.099, 5.482, 10.072], [-6.076, 1.313, 10.053], [-3.966, 0.094, 10.051], [-8.047, 5.455, 10.118], [-2.005, 1.656, 10.174], [-8.218, 3.865, 12.104], [-15.872, 4.51, 12.101], [-14.153, 2.567, 12.139], [-19.849, 4.852, 12.133], [-10.202, 2.246, 12.13], [-12.099, 4.062, 12.149], [-17.942, 2.97, 12.159], [-1.794, 3.302, 12.173], [-6.184, 2.305, 12.29], [-3.92, 4.777, 12.281], [-5.089, 3.601, 14.128], [-15.072, 0.635, 14.173], [-17.553, 4.842, 14.217], [-12.472, 2.112, 14.291], [-19.988, 3.236, 14.249], [-9.988, 3.815, 14.272], [-7.49, 5.169, 14.32], [-4.952, 0.739, 14.303], [-10.074, 0.851, 14.271], [-20.039, 0.494, 14.302], [-2.396, 1.868, 14.344], [-12.6, 5.078, 14.32], [-2.493, 4.836, 14.348], [-17.496, 1.903, 14.365], [-7.582, 2.177, 14.338], [-15.047, 3.468, 14.408], [-16.006, 5.128, 16.478], [-3.583, 3.623, 16.484], [-5.944, 5.099, 16.495], [-13.525, 3.821, 16.546], [-18.488, 3.666, 16.506], [-8.5, 3.784, 16.513], [-0.92, 2.189, 16.52], [-13.53, 0.94, 16.525], [-11.021, 2.412, 16.544], [-1.022, 4.999, 16.549], [-11.054, 5.268, 16.566], [-6.101, 2.266, 16.536], [-8.6, 0.938, 16.572], [-16.025, 2.309, 16.593], [-3.464, 0.826, 16.563], [-18.573, 0.828, 16.607], [-20.092, 3.581, 18.837], [-17.6, 4.987, 18.839], [-2.541, 2.181, 18.8], [-5.044, 0.764, 18.794], [-10.048, 3.66, 18.789], [-7.531, 5.062, 18.774], [-12.6, 2.187, 18.81], [-15.115, 0.719, 18.847], [-17.598, 2.172, 18.826], [-15.083, 3.596, 18.822], [-20.107, 0.742, 18.829], [-2.547, 4.983, 18.792], [-7.579, 2.213, 18.836], [-5.058, 3.588, 18.81], [-10.103, 0.816, 18.859], [-12.596, 5.041, 18.844], [-19.218, 5.028, 21.121], [-16.705, 0.746, 21.106], [-1.659, 3.596, 21.085], [-4.168, 2.164, 21.092], [-9.169, 4.968, 21.072], [-6.683, 0.739, 21.096], [-11.661, 3.517, 21.059], [-14.185, 2.121, 21.081], [-19.236, 2.151, 21.106], [-16.73, 3.564, 21.113], [-1.684, 0.751, 21.068], [-4.174, 5.021, 21.067], [-9.169, 2.144, 21.105], [-6.658, 3.613, 21.064], [-11.719, 0.671, 21.126], [-14.239, 4.943, 21.138]]}, "structure_relaxed_in_r2scan": {"lattice_angstrom": [[0.0, 5.676, 0.0], [-20.067, 0.0, 0.0], [0.369, 2.891, 39.838]], "species": ["Ta", "Ir", "Ta", "Ta", "Ta", "Ta", "Ta", "Ir", "Ir", "Ir", "Ir", "Ir", "Ta", "Ir", "Ta", "Ir", "Ir", "Ir", "Ir", "Ir", "Ir", "Ta", "Ir", "Ir", "Ta", "Ta", "Ta", "Ta", "Ta", "Ta", "Ta", "Ir", "Ge", "Ge", "Ge", "Ge", "Ge", "Ge", "Ge", "Ge", "Ge", "Ge", "Ge", "Ge", "Ge", "Ge", "Ge", "Ge", "Ge", "Ge", "Ge", "Ge", "Ge", "Ge", "Ge", "Ge", "Ge", "Ge", "Ge", "Ge", "Ge", "Ge", "Ge", "Ge", "Ge", "Ge", "Ge", "Ge", "Ge", "Ge", "Ge", "Ge", "Ge", "Ge", "Ge", "Ge", "Ge", "Ge", "Ge", "Ge", "Ge", "Ge", "Ge", "Ge", "Ge", "Ge", "Ge", "Ge", "Ge", "Ge", "Ge", "Ge", "Ge", "Ge", "Ge", "Ge", "Ge", "Ge", "Ge", "Ge", "Ge", "Ge", "Ge", "Ge", "Ge", "Ge", "Ge", "Ge", "Ge", "Ge", "Ge", "Ge", "Ge", "Ge", "Ge", "Ge", "Ge", "Ge", "Ge", "Ge", "Ge", "Ge", "Ge", "Ge", "Ge", "Ge", "Ge", "Ge", "Ge", "Ge", "Ge", "Ge", "Ge", "Ge", "Ge", "Ge", "Ge", "Ge", "Ge", "Ge", "Ge", "Ge", "Ge", "Ge", "Ge", "Ge", "Ge", "Ge", "Ge", "Ge", "Ge", "Ge", "Ge", "Ge", "Ge", "Ge", "Ge", "Ge", "Ge", "Ge", "Ge", "Ge", "Ir", "Ta", "Ta", "Ta", "Ta", "Ta", "Ta", "Ta", "Ir", "Ir", "Ta", "Ir", "Ir", "Ir", "Ir", "Ir", "Ir", "Ta", "Ir", "Ta", "Ir", "Ir", "Ir", "Ir", "Ir", "Ta", "Ta", "Ta", "Ta", "Ta", "Ir", "Ta", "Ta", "Ta", "Ta", "Ta", "Ta", "Ta", "Ta", "Ta", "Ir", "Ir", "Ir", "Ir", "Ir", "Ir", "Ir", "Ir", "Ir", "Ir", "Ir", "Ir", "Ir", "Ir", "Ir", "Ir", "Ta", "Ta", "Ta", "Ta", "Ta", "Ta", "Ta", "Ta"], "cartesian_positions_angstrom": [[-3.421, 0.582, -16.565], [-18.616, 0.606, -16.52], [-6.032, 4.736, -16.571], [-13.441, 0.533, -16.541], [-10.98, 1.847, -16.534], [-0.894, 2.132, -16.525], [-15.935, 4.822, -16.504], [-11.072, 4.701, -16.495], [-13.585, 3.326, -16.488], [-1.064, 4.912, -16.49], [-8.549, 0.471, -16.488], [-3.567, 3.426, -16.46], [-8.547, 3.256, -16.533], [-16.135, 1.979, -16.49], [-18.449, 3.526, -16.471], [-6.066, 1.969, -16.457], [-7.018, 3.628, -14.376], [-19.551, 2.254, -14.298], [-14.485, 4.942, -14.297], [-4.584, 5.216, -14.383], [-9.463, 2.022, -14.287], [-19.68, 5.229, -14.27], [-1.994, 0.934, -14.296], [-12.018, 0.598, -14.219], [-14.602, 1.941, -14.287], [-17.127, 0.654, -14.305], [-12.091, 3.249, -14.256], [-2.102, 3.878, -14.249], [-9.609, 4.976, -14.28], [-4.537, 2.206, -14.163], [-7.047, 0.808, -14.151], [-16.982, 3.499, -14.12], [-18.032, 2.193, -12.29], [-15.92, 4.783, -12.272], [-0.204, 3.723, -12.168], [-9.958, 3.072, -12.143], [-4.185, 4.141, -12.162], [-2.256, 2.246, -12.152], [-11.897, 4.83, -12.133], [-7.886, 4.62, -12.147], [-6.234, 2.553, -12.073], [-13.87, 3.211, -12.086], [-20.05, 5.421, -10.182], [-14.035, 1.62, -10.105], [-18.096, 1.319, -10.022], [-16.0, 0.076, -10.026], [-9.964, 1.62, -10.083], [-4.087, 5.489, -10.048], [-8.018, 0.081, -9.985], [-2.034, 1.144, -10.012], [-5.998, 1.391, -9.942], [-11.997, 0.244, -9.989], [-2.003, 2.751, -8.074], [-18.074, 2.82, -8.047], [-16.042, 4.264, -8.05], [-12.028, 4.328, -8.06], [-8.026, 4.281, -8.021], [-0.015, 4.215, -8.037], [-6.025, 2.841, -7.988], [-14.03, 2.883, -8.014], [-10.025, 2.896, -8.006], [-4.008, 4.186, -7.992], [-14.047, 1.419, -6.02], [-10.033, 1.419, -6.02], [-6.02, 1.419, -6.02], [-2.007, 1.419, -6.02], [-18.06, 1.419, -6.02], [-12.04, 0.0, -6.02], [-8.027, 0.0, -6.02], [-4.013, 0.0, -6.02], [0.0, 0.0, -6.02], [-16.053, 0.0, -6.02], [-12.04, 4.257, -4.013], [-8.027, 4.257, -4.013], [-4.013, 4.257, -4.013], [0.0, 4.257, -4.013], [-16.053, 4.257, -4.013], [-10.033, 2.838, -4.013], [-6.02, 2.838, -4.013], [-2.007, 2.838, -4.013], [-18.06, 2.838, -4.013], [-14.047, 2.838, -4.013], [-10.033, 1.419, -2.007], [-6.02, 1.419, -2.007], [-2.007, 1.419, -2.007], [-18.06, 1.419, -2.007], [-14.047, 1.419, -2.007], [-8.027, 0.0, -2.007], [-4.013, 0.0, -2.007], [0.0, 0.0, -2.007], [-16.053, 0.0, -2.007], [-12.04, 0.0, -2.007], [-8.027, 4.257, 0.0], [-4.013, 4.257, 0.0], [0.0, 4.257, 0.0], [-16.053, 4.257, 0.0], [-12.04, 4.257, 0.0], [-6.02, 2.838, 0.0], [-2.007, 2.838, 0.0], [-18.06, 2.838, 0.0], [-14.047, 2.838, 0.0], [-10.033, 2.838, 0.0], [-6.02, 1.419, 2.007], [-2.007, 1.419, 2.007], [-18.06, 1.419, 2.007], [-14.047, 1.419, 2.007], [-10.033, 1.419, 2.007], [-4.013, 0.0, 2.007], [0.0, 0.0, 2.007], [-16.053, 0.0, 2.007], [-12.04, 0.0, 2.007], [-8.027, 0.0, 2.007], [-4.013, 4.257, 4.013], [0.0, 4.257, 4.013], [-16.053, 4.257, 4.013], [-12.04, 4.257, 4.013], [-8.027, 4.257, 4.013], [-2.007, 2.838, 4.013], [-18.06, 2.838, 4.013], [-14.047, 2.838, 4.013], [-10.033, 2.838, 4.013], [-6.02, 2.838, 4.013], [-2.007, 1.419, 6.02], [-18.06, 1.419, 6.02], [-14.047, 1.419, 6.02], [-10.033, 1.419, 6.02], [-6.02, 1.419, 6.02], [0.0, 0.0, 6.02], [-16.053, 0.0, 6.02], [-12.04, 0.0, 6.02], [-8.027, 0.0, 6.02], [-4.013, 0.0, 6.02], [-12.05, 4.2, 8.008], [-18.067, 2.908, 7.994], [-8.046, 4.212, 8.016], [-16.05, 4.254, 7.99], [-1.993, 2.88, 8.039], [-14.049, 2.814, 8.023], [-4.002, 4.275, 8.049], [-10.048, 2.766, 8.062], [-0.006, 4.345, 8.076], [-6.033, 2.83, 8.051], [-10.08, 1.174, 9.992], [-16.078, 0.028, 9.945], [-20.043, 0.274, 10.017], [-14.06, 1.34, 9.988], [-17.989, 1.607, 10.051], [-12.114, 5.474, 10.087], [-6.077, 1.343, 10.029], [-3.981, 0.099, 10.025], [-8.043, 5.473, 10.109], [-2.027, 1.674, 10.186], [-8.211, 3.882, 12.092], [-15.841, 4.549, 12.08], [-14.195, 2.476, 12.152], [-19.819, 4.847, 12.159], [-10.185, 2.264, 12.138], [-12.123, 4.023, 12.149], [-17.89, 2.958, 12.166], [-1.807, 3.373, 12.174], [-6.162, 2.307, 12.278], [-4.05, 4.908, 12.297], [-5.102, 3.598, 14.122], [-15.035, 0.613, 14.158], [-17.542, 4.89, 14.17], [-12.475, 2.116, 14.287], [-19.981, 3.216, 14.258], [-9.993, 3.843, 14.262], [-7.48, 5.153, 14.295], [-4.954, 0.768, 14.314], [-10.064, 0.82, 14.226], [-20.088, 0.485, 14.304], [-2.405, 1.865, 14.275], [-12.619, 5.069, 14.296], [-2.531, 4.841, 14.303], [-17.5, 1.882, 14.388], [-7.598, 2.153, 14.304], [-15.066, 3.464, 14.383], [-16.015, 5.126, 16.465], [-3.633, 3.571, 16.474], [-5.946, 5.117, 16.498], [-13.537, 3.836, 16.54], [-18.514, 3.671, 16.467], [-8.496, 3.772, 16.494], [-0.952, 2.185, 16.497], [-13.532, 0.948, 16.497], [-11.009, 2.395, 16.502], [-1.123, 4.965, 16.532], [-11.103, 5.248, 16.541], [-6.148, 2.275, 16.512], [-8.642, 0.888, 16.549], [-16.053, 2.357, 16.578], [-3.465, 0.816, 16.528], [-18.662, 0.837, 16.572], [-20.036, 3.576, 18.771], [-17.554, 5.003, 18.762], [-2.491, 2.216, 18.772], [-4.99, 0.801, 18.755], [-10.007, 3.669, 18.738], [-7.475, 5.065, 18.743], [-12.55, 2.188, 18.75], [-15.062, 0.726, 18.784], [-17.59, 2.16, 18.79], [-15.081, 3.592, 18.808], [-20.106, 0.72, 18.79], [-2.54, 5.007, 18.8], [-7.559, 2.212, 18.814], [-5.038, 3.603, 18.8], [-10.078, 0.817, 18.837], [-12.581, 5.03, 18.823], [-19.171, 4.986, 21.048], [-16.672, 0.712, 21.047], [-1.604, 3.597, 21.058], [-4.12, 2.154, 21.057], [-9.13, 4.959, 21.024], [-6.63, 0.722, 21.039], [-11.632, 3.497, 21.009], [-14.151, 2.104, 21.033], [-19.216, 2.103, 21.073], [-16.718, 3.516, 21.09], [-1.671, 0.743, 21.074], [-4.154, 4.989, 21.083], [-9.157, 2.127, 21.096], [-6.646, 3.589, 21.062], [-11.7, 0.647, 21.109], [-14.232, 4.926, 21.104]]}}, {"contact_face": "(100)", "contact_strains_percent": [4.0, -0.8], "area_angstrom2": 113.9, "formula": "Ge132Ir49Ta48", "electron_barrier_eV": 0.58, "hole_barrier_eV": 0.08, "interface_energy_J_per_m2": 1.31, "rough_electron_barriers_at_the_semiconductors_upper_and_lower_faces_from_the_field_in_its_middle_eV": [0.51, 0.64], "k_mesh": [6, 2, 1], "largest_force_eV_per_angstrom": 0.186, "relaxation_settled": true, "thickest_mixed_layer_angstrom": 0.4, "contact_atoms": 97, "contact_atoms_over_3.6_angstrom_from_the_semiconductors": 64, "structure_from_the_learned_potential": {"lattice_angstrom": [[0.0, 5.676, 0.0], [-20.067, 0.0, 0.0], [0.335, 0.24, 40.131]], "species": ["Ta", "Ir", "Ta", "Ir", "Ta", "Ir", "Ir", "Ir", "Ta", "Ta", "Ta", "Ta", "Ir", "Ir", "Ta", "Ir", "Ir", "Ir", "Ir", "Ir", "Ir", "Ta", "Ir", "Ir", "Ta", "Ta", "Ta", "Ir", "Ta", "Ta", "Ta", "Ta", "Ge", "Ge", "Ge", "Ge", "Ge", "Ge", "Ge", "Ge", "Ge", "Ge", "Ir", "Ge", "Ge", "Ge", "Ge", "Ge", "Ge", "Ge", "Ge", "Ge", "Ge", "Ge", "Ge", "Ge", "Ge", "Ge", "Ge", "Ge", "Ge", "Ge", "Ge", "Ge", "Ge", "Ge", "Ge", "Ge", "Ge", "Ge", "Ge", "Ge", "Ge", "Ge", "Ge", "Ge", "Ge", "Ge", "Ge", "Ge", "Ge", "Ge", "Ge", "Ge", "Ge", "Ge", "Ge", "Ge", "Ge", "Ge", "Ge", "Ge", "Ge", "Ge", "Ge", "Ge", "Ge", "Ge", "Ge", "Ge", "Ge", "Ge", "Ge", "Ge", "Ge", "Ge", "Ge", "Ge", "Ge", "Ge", "Ge", "Ge", "Ge", "Ge", "Ge", "Ge", "Ge", "Ge", "Ge", "Ge", "Ge", "Ge", "Ge", "Ge", "Ge", "Ge", "Ge", "Ge", "Ge", "Ge", "Ge", "Ge", "Ge", "Ge", "Ge", "Ge", "Ge", "Ge", "Ge", "Ge", "Ge", "Ge", "Ge", "Ge", "Ge", "Ge", "Ge", "Ge", "Ge", "Ge", "Ge", "Ge", "Ge", "Ge", "Ge", "Ge", "Ge", "Ge", "Ge", "Ge", "Ge", "Ge", "Ge", "Ge", "Ge", "Ta", "Ta", "Ta", "Ta", "Ta", "Ta", "Ir", "Ir", "Ir", "Ta", "Ta", "Ir", "Ir", "Ir", "Ir", "Ir", "Ir", "Ir", "Ta", "Ir", "Ir", "Ta", "Ir", "Ir", "Ta", "Ir", "Ta", "Ta", "Ta", "Ta", "Ta", "Ir", "Ta", "Ta", "Ta", "Ta", "Ta", "Ta", "Ta", "Ta", "Ir", "Ir", "Ir", "Ir", "Ir", "Ir", "Ir", "Ir", "Ir", "Ir", "Ir", "Ir", "Ir", "Ir", "Ir", "Ir", "Ta", "Ta", "Ta", "Ta", "Ta", "Ta", "Ta", "Ta"], "cartesian_positions_angstrom": [[-11.913, 3.438, -16.813], [-19.446, 1.817, -16.687], [-11.945, 0.607, -16.772], [-9.418, 2.034, -16.691], [-1.896, 0.326, -16.692], [-4.378, 2.01, -16.648], [-19.488, 4.686, -16.667], [-9.418, 4.884, -16.686], [-1.858, 3.176, -16.682], [-6.884, 0.621, -16.652], [-6.876, 3.462, -16.649], [-16.893, 3.496, -16.59], [-14.441, 2.022, -16.627], [-4.411, 4.863, -16.631], [-16.899, 0.677, -16.564], [-14.447, 4.895, -16.597], [-11.382, 4.815, -14.631], [-11.324, 2.022, -14.57], [-6.266, 2.074, -14.481], [-1.26, 1.782, -14.472], [-6.28, 4.918, -14.448], [-18.949, 3.236, -14.467], [-16.426, 4.895, -14.369], [-1.335, 4.674, -14.403], [-13.894, 3.439, -14.419], [-8.899, 3.453, -14.418], [-18.894, 0.368, -14.353], [-16.285, 2.062, -14.288], [-3.767, 3.48, -14.356], [-8.833, 0.603, -14.364], [-3.784, 0.632, -14.329], [-13.851, 0.614, -14.23], [-10.861, 0.559, -12.604], [-1.839, 2.888, -12.387], [-7.707, 2.101, -12.391], [-17.912, 2.125, -12.363], [-10.724, 3.243, -12.336], [-7.658, 4.684, -12.295], [-4.98, 2.132, -12.286], [-19.779, 4.45, -12.247], [-4.779, 4.716, -12.232], [-15.23, 4.841, -12.202], [-12.712, 4.697, -12.206], [-13.994, 2.425, -11.996], [-2.009, 1.442, -10.242], [-10.176, 1.492, -10.146], [-20.056, 5.654, -10.118], [-8.061, 0.106, -10.096], [-18.019, 1.345, -10.06], [-4.019, 5.623, -10.038], [-5.957, 1.472, -10.014], [-16.018, 5.637, -9.986], [-12.171, 5.608, -9.985], [-14.086, 1.425, -9.786], [-1.987, 2.757, -8.104], [-18.072, 2.82, -8.067], [-0.018, 4.25, -8.07], [-10.022, 2.834, -8.054], [-8.038, 4.305, -8.074], [-6.017, 2.902, -8.023], [-3.96, 4.226, -8.023], [-16.077, 4.238, -8.0], [-12.015, 4.248, -7.978], [-14.046, 2.918, -7.922], [-14.047, 1.419, -6.02], [-10.033, 1.419, -6.02], [-6.02, 1.419, -6.02], [-2.007, 1.419, -6.02], [-18.06, 1.419, -6.02], [-12.04, 0.0, -6.02], [-8.027, 0.0, -6.02], [-4.013, 0.0, -6.02], [0.0, 0.0, -6.02], [-16.053, 0.0, -6.02], [-12.04, 4.257, -4.013], [-8.027, 4.257, -4.013], [-4.013, 4.257, -4.013], [0.0, 4.257, -4.013], [-16.053, 4.257, -4.013], [-10.033, 2.838, -4.013], [-6.02, 2.838, -4.013], [-2.007, 2.838, -4.013], [-18.06, 2.838, -4.013], [-14.047, 2.838, -4.013], [-10.033, 1.419, -2.007], [-6.02, 1.419, -2.007], [-2.007, 1.419, -2.007], [-18.06, 1.419, -2.007], [-14.047, 1.419, -2.007], [-8.027, 0.0, -2.007], [-4.013, 0.0, -2.007], [0.0, 0.0, -2.007], [-16.053, 0.0, -2.007], [-12.04, 0.0, -2.007], [-8.027, 4.257, 0.0], [-4.013, 4.257, 0.0], [0.0, 4.257, 0.0], [-16.053, 4.257, 0.0], [-12.04, 4.257, 0.0], [-6.02, 2.838, 0.0], [-2.007, 2.838, 0.0], [-18.06, 2.838, 0.0], [-14.047, 2.838, 0.0], [-10.033, 2.838, 0.0], [-6.02, 1.419, 2.007], [-2.007, 1.419, 2.007], [-18.06, 1.419, 2.007], [-14.047, 1.419, 2.007], [-10.033, 1.419, 2.007], [-4.013, 0.0, 2.007], [0.0, 0.0, 2.007], [-16.053, 0.0, 2.007], [-12.04, 0.0, 2.007], [-8.027, 0.0, 2.007], [-4.013, 4.257, 4.013], [0.0, 4.257, 4.013], [-16.053, 4.257, 4.013], [-12.04, 4.257, 4.013], [-8.027, 4.257, 4.013], [-2.007, 2.838, 4.013], [-18.06, 2.838, 4.013], [-14.047, 2.838, 4.013], [-10.033, 2.838, 4.013], [-6.02, 2.838, 4.013], [-2.007, 1.419, 6.02], [-18.06, 1.419, 6.02], [-14.047, 1.419, 6.02], [-10.033, 1.419, 6.02], [-6.02, 1.419, 6.02], [0.0, 0.0, 6.02], [-16.053, 0.0, 6.02], [-12.04, 0.0, 6.02], [-8.027, 0.0, 6.02], [-4.013, 0.0, 6.02], [-20.047, 4.192, 7.967], [-18.015, 2.841, 8.007], [-4.02, 4.251, 8.042], [-6.062, 2.882, 8.004], [-8.056, 4.284, 8.032], [-10.052, 2.847, 8.014], [-12.056, 4.262, 8.04], [-16.029, 4.265, 8.042], [-14.042, 2.819, 8.048], [-2.007, 2.804, 8.12], [-19.996, 5.673, 9.878], [-4.084, 0.118, 9.959], [-10.064, 1.352, 9.967], [-18.035, 1.439, 10.002], [-6.087, 1.501, 10.013], [-16.056, -0.002, 10.06], [-14.052, 1.374, 10.052], [-8.039, 5.666, 10.063], [-12.064, 5.611, 10.095], [-1.962, 1.352, 10.192], [-19.718, 4.577, 12.028], [-10.044, 2.599, 12.027], [-18.014, 2.686, 12.139], [-4.425, 4.876, 12.172], [-16.125, 4.387, 12.16], [-8.113, 4.324, 12.16], [-6.176, 2.702, 12.176], [-14.013, 2.57, 12.179], [-12.067, 4.191, 12.149], [-2.105, 3.813, 12.322], [-1.54, 1.245, 12.71], [-5.206, 0.957, 14.322], [-20.048, 3.237, 14.272], [-10.08, 3.84, 14.305], [-15.056, 0.75, 14.345], [-19.765, 0.403, 14.38], [-10.084, 1.017, 14.37], [-2.736, 5.34, 14.303], [-17.459, 4.779, 14.409], [-7.594, 2.361, 14.403], [-14.977, 3.576, 14.473], [-5.158, 3.81, 14.456], [-12.609, 5.018, 14.402], [-7.67, 5.228, 14.406], [-12.574, 2.138, 14.41], [-17.514, 1.951, 14.43], [-2.799, 2.504, 14.402], [-9.48, 2.352, 16.565], [-19.461, 4.758, 16.602], [-1.966, 1.08, 16.533], [-14.47, 5.016, 16.646], [-14.475, 2.131, 16.647], [-12.029, 3.552, 16.624], [-19.477, 1.963, 16.607], [-4.479, 5.248, 16.628], [-7.058, 3.803, 16.652], [-9.502, 5.189, 16.62], [-2.001, 3.925, 16.561], [-7.02, 0.971, 16.654], [-17.001, 0.483, 16.688], [-12.017, 0.726, 16.637], [-17.002, 3.328, 16.684], [-4.52, 2.372, 16.647], [-10.173, 3.747, 18.872], [-5.147, 3.752, 18.896], [-20.238, 3.45, 18.877], [-15.186, 3.606, 18.943], [-10.164, 0.913, 18.869], [-5.156, 0.911, 18.924], [-20.226, 0.61, 18.847], [-15.199, 0.767, 18.955], [-7.662, 5.174, 18.923], [-2.653, 5.117, 18.885], [-17.731, 4.896, 18.957], [-12.676, 5.064, 18.916], [-7.674, 2.34, 18.926], [-2.642, 2.273, 18.871], [-17.732, 2.061, 18.951], [-12.683, 2.23, 18.913], [-10.908, 5.133, 21.134], [-5.903, 5.132, 21.192], [-0.86, 4.949, 21.156], [-15.967, 5.05, 21.247], [-10.906, 2.286, 21.128], [-5.903, 2.301, 21.194], [-0.87, 2.106, 21.159], [-15.966, 2.208, 21.232], [-8.418, 3.717, 21.189], [-3.387, 3.678, 21.185], [-18.443, 3.507, 21.227], [-13.481, 3.684, 21.182], [-8.41, 0.879, 21.181], [-3.391, 0.838, 21.181], [-18.435, 0.664, 21.205], [-13.467, 0.848, 21.167]]}, "structure_relaxed_in_r2scan": {"lattice_angstrom": [[0.0, 5.676, 0.0], [-20.067, 0.0, 0.0], [0.389, 0.224, 40.061]], "species": ["Ta", "Ir", "Ta", "Ir", "Ta", "Ir", "Ir", "Ir", "Ta", "Ta", "Ta", "Ta", "Ir", "Ir", "Ta", "Ir", "Ir", "Ir", "Ir", "Ir", "Ir", "Ta", "Ir", "Ir", "Ta", "Ta", "Ta", "Ir", "Ta", "Ta", "Ta", "Ta", "Ge", "Ge", "Ge", "Ge", "Ge", "Ge", "Ge", "Ge", "Ge", "Ge", "Ir", "Ge", "Ge", "Ge", "Ge", "Ge", "Ge", "Ge", "Ge", "Ge", "Ge", "Ge", "Ge", "Ge", "Ge", "Ge", "Ge", "Ge", "Ge", "Ge", "Ge", "Ge", "Ge", "Ge", "Ge", "Ge", "Ge", "Ge", "Ge", "Ge", "Ge", "Ge", "Ge", "Ge", "Ge", "Ge", "Ge", "Ge", "Ge", "Ge", "Ge", "Ge", "Ge", "Ge", "Ge", "Ge", "Ge", "Ge", "Ge", "Ge", "Ge", "Ge", "Ge", "Ge", "Ge", "Ge", "Ge", "Ge", "Ge", "Ge", "Ge", "Ge", "Ge", "Ge", "Ge", "Ge", "Ge", "Ge", "Ge", "Ge", "Ge", "Ge", "Ge", "Ge", "Ge", "Ge", "Ge", "Ge", "Ge", "Ge", "Ge", "Ge", "Ge", "Ge", "Ge", "Ge", "Ge", "Ge", "Ge", "Ge", "Ge", "Ge", "Ge", "Ge", "Ge", "Ge", "Ge", "Ge", "Ge", "Ge", "Ge", "Ge", "Ge", "Ge", "Ge", "Ge", "Ge", "Ge", "Ge", "Ge", "Ge", "Ge", "Ge", "Ge", "Ge", "Ge", "Ge", "Ge", "Ge", "Ge", "Ge", "Ge", "Ge", "Ta", "Ta", "Ta", "Ta", "Ta", "Ta", "Ir", "Ir", "Ir", "Ta", "Ta", "Ir", "Ir", "Ir", "Ir", "Ir", "Ir", "Ir", "Ta", "Ir", "Ir", "Ta", "Ir", "Ir", "Ta", "Ir", "Ta", "Ta", "Ta", "Ta", "Ta", "Ir", "Ta", "Ta", "Ta", "Ta", "Ta", "Ta", "Ta", "Ta", "Ir", "Ir", "Ir", "Ir", "Ir", "Ir", "Ir", "Ir", "Ir", "Ir", "Ir", "Ir", "Ir", "Ir", "Ir", "Ir", "Ta", "Ta", "Ta", "Ta", "Ta", "Ta", "Ta", "Ta"], "cartesian_positions_angstrom": [[-11.926, 3.492, -16.861], [-19.442, 1.826, -16.68], [-11.877, 0.654, -16.761], [-9.426, 2.107, -16.707], [-1.955, 0.272, -16.652], [-4.411, 2.05, -16.642], [-19.615, 4.682, -16.645], [-9.433, 4.942, -16.709], [-1.823, 3.114, -16.565], [-6.892, 0.647, -16.627], [-6.91, 3.484, -16.616], [-16.842, 3.554, -16.603], [-14.476, 2.094, -16.606], [-4.451, 4.895, -16.642], [-16.808, 0.764, -16.559], [-14.441, 4.966, -16.619], [-11.378, 4.81, -14.656], [-11.337, 2.079, -14.598], [-6.274, 2.12, -14.462], [-1.157, 1.545, -14.427], [-6.308, 4.985, -14.471], [-18.88, 3.264, -14.483], [-16.354, 4.931, -14.387], [-1.333, 4.415, -14.132], [-13.914, 3.472, -14.425], [-8.91, 3.557, -14.385], [-18.807, 0.396, -14.4], [-16.347, 2.112, -14.227], [-3.878, 3.593, -14.392], [-8.879, 0.676, -14.357], [-3.791, 0.741, -14.302], [-13.85, 0.648, -14.253], [-10.936, 0.61, -12.634], [-2.203, 2.506, -12.475], [-7.724, 2.193, -12.382], [-18.199, 2.02, -12.325], [-10.714, 3.206, -12.278], [-7.654, 4.83, -12.294], [-4.945, 2.216, -12.241], [-19.485, 4.667, -12.304], [-4.829, 4.899, -12.227], [-15.206, 4.804, -12.181], [-12.694, 4.691, -12.236], [-14.151, 2.361, -12.072], [-1.985, 1.387, -10.18], [-10.18, 1.487, -10.116], [-20.036, 5.584, -10.079], [-8.041, 0.154, -10.064], [-18.043, 1.34, -10.004], [-4.04, 5.632, -9.982], [-5.93, 1.508, -9.975], [-16.031, 5.63, -9.982], [-12.178, 5.609, -10.004], [-14.104, 1.439, -9.834], [-1.988, 2.761, -8.082], [-18.061, 2.824, -8.036], [-0.016, 4.222, -8.033], [-10.026, 2.848, -8.045], [-8.04, 4.316, -8.069], [-6.024, 2.921, -7.993], [-3.958, 4.214, -8.001], [-16.07, 4.236, -7.992], [-12.025, 4.259, -7.99], [-14.052, 2.904, -7.935], [-14.047, 1.419, -6.02], [-10.033, 1.419, -6.02], [-6.02, 1.419, -6.02], [-2.007, 1.419, -6.02], [-18.06, 1.419, -6.02], [-12.04, 0.0, -6.02], [-8.027, 0.0, -6.02], [-4.013, 0.0, -6.02], [0.0, 0.0, -6.02], [-16.053, 0.0, -6.02], [-12.04, 4.257, -4.013], [-8.027, 4.257, -4.013], [-4.013, 4.257, -4.013], [0.0, 4.257, -4.013], [-16.053, 4.257, -4.013], [-10.033, 2.838, -4.013], [-6.02, 2.838, -4.013], [-2.007, 2.838, -4.013], [-18.06, 2.838, -4.013], [-14.047, 2.838, -4.013], [-10.033, 1.419, -2.007], [-6.02, 1.419, -2.007], [-2.007, 1.419, -2.007], [-18.06, 1.419, -2.007], [-14.047, 1.419, -2.007], [-8.027, 0.0, -2.007], [-4.013, 0.0, -2.007], [0.0, 0.0, -2.007], [-16.053, 0.0, -2.007], [-12.04, 0.0, -2.007], [-8.027, 4.257, 0.0], [-4.013, 4.257, 0.0], [0.0, 4.257, 0.0], [-16.053, 4.257, 0.0], [-12.04, 4.257, 0.0], [-6.02, 2.838, 0.0], [-2.007, 2.838, 0.0], [-18.06, 2.838, 0.0], [-14.047, 2.838, 0.0], [-10.033, 2.838, 0.0], [-6.02, 1.419, 2.007], [-2.007, 1.419, 2.007], [-18.06, 1.419, 2.007], [-14.047, 1.419, 2.007], [-10.033, 1.419, 2.007], [-4.013, 0.0, 2.007], [0.0, 0.0, 2.007], [-16.053, 0.0, 2.007], [-12.04, 0.0, 2.007], [-8.027, 0.0, 2.007], [-4.013, 4.257, 4.013], [0.0, 4.257, 4.013], [-16.053, 4.257, 4.013], [-12.04, 4.257, 4.013], [-8.027, 4.257, 4.013], [-2.007, 2.838, 4.013], [-18.06, 2.838, 4.013], [-14.047, 2.838, 4.013], [-10.033, 2.838, 4.013], [-6.02, 2.838, 4.013], [-2.007, 1.419, 6.02], [-18.06, 1.419, 6.02], [-14.047, 1.419, 6.02], [-10.033, 1.419, 6.02], [-6.02, 1.419, 6.02], [0.0, 0.0, 6.02], [-16.053, 0.0, 6.02], [-12.04, 0.0, 6.02], [-8.027, 0.0, 6.02], [-4.013, 0.0, 6.02], [-20.035, 4.178, 7.966], [-18.004, 2.836, 8.003], [-4.016, 4.224, 8.023], [-6.061, 2.88, 7.982], [-8.033, 4.299, 8.025], [-10.018, 2.873, 7.998], [-12.041, 4.272, 8.038], [-16.024, 4.273, 8.037], [-14.034, 2.844, 8.029], [-1.997, 2.8, 8.101], [-19.969, 5.629, 9.89], [-4.089, 0.05, 9.949], [-10.0, 1.388, 9.944], [-18.04, 1.446, 10.002], [-6.063, 1.488, 9.971], [-16.032, 0.04, 10.038], [-14.047, 1.458, 10.053], [-8.002, 5.631, 10.093], [-12.032, 5.718, 10.027], [-1.962, 1.278, 10.106], [-19.61, 4.629, 12.088], [-10.173, 2.59, 12.035], [-17.961, 2.712, 12.129], [-4.642, 4.999, 12.203], [-16.14, 4.451, 12.136], [-8.097, 4.238, 12.213], [-6.026, 2.565, 12.187], [-13.913, 2.766, 12.137], [-12.009, 4.362, 12.057], [-2.097, 3.95, 12.322], [-1.59, 1.36, 12.576], [-5.278, 0.92, 14.316], [-20.076, 3.206, 14.288], [-10.14, 3.953, 14.28], [-15.159, 0.698, 14.405], [-20.001, 0.384, 14.356], [-10.236, 1.135, 14.333], [-2.797, 5.386, 14.228], [-17.608, 4.841, 14.334], [-7.692, 2.489, 14.299], [-15.144, 3.554, 14.464], [-5.184, 3.771, 14.455], [-12.739, 4.925, 14.366], [-7.766, 5.383, 14.338], [-12.789, 2.039, 14.33], [-17.609, 1.964, 14.434], [-2.814, 2.498, 14.382], [-9.506, 2.465, 16.534], [-19.522, 4.78, 16.604], [-2.082, 1.084, 16.543], [-14.543, 4.943, 16.641], [-14.538, 2.097, 16.653], [-12.081, 3.428, 16.554], [-19.557, 1.952, 16.595], [-4.49, 5.256, 16.618], [-7.107, 4.001, 16.567], [-9.563, 5.302, 16.561], [-2.06, 3.937, 16.553], [-7.076, 1.18, 16.621], [-17.113, 0.47, 16.672], [-12.137, 0.591, 16.587], [-17.117, 3.324, 16.676], [-4.567, 2.406, 16.648], [-10.192, 3.896, 18.784], [-5.203, 3.78, 18.84], [-20.248, 3.405, 18.834], [-15.22, 3.564, 18.907], [-10.197, 1.068, 18.76], [-5.185, 0.933, 18.869], [-20.27, 0.574, 18.815], [-15.203, 0.723, 18.9], [-7.682, 5.274, 18.866], [-2.699, 5.134, 18.885], [-17.752, 4.892, 18.936], [-12.695, 5.073, 18.871], [-7.73, 2.438, 18.888], [-2.674, 2.304, 18.868], [-17.787, 2.042, 18.948], [-12.688, 2.248, 18.868], [-10.87, 5.205, 21.039], [-5.925, 5.176, 21.141], [-0.845, 4.944, 21.096], [-15.999, 5.068, 21.198], [-10.889, 2.348, 21.043], [-5.874, 2.351, 21.121], [-0.917, 2.106, 21.152], [-15.961, 2.221, 21.168], [-8.418, 3.757, 21.141], [-3.383, 3.715, 21.186], [-18.45, 3.516, 21.206], [-13.485, 3.758, 21.129], [-8.411, 0.921, 21.119], [-3.426, 0.869, 21.157], [-18.438, 0.658, 21.214], [-13.459, 0.923, 21.135]]}}, {"contact_face": "(100)", "contact_strains_percent": [5.6, -2.4], "area_angstrom2": 113.9, "formula": "Ge130Ir50Ta48", "electron_barrier_eV": 0.51, "hole_barrier_eV": 0.14, "interface_energy_J_per_m2": 1.2, "k_mesh": [4, 2, 1], "largest_force_eV_per_angstrom": 0.103, "relaxation_settled": true, "thickest_mixed_layer_angstrom": 0.4, "contact_atoms": 98, "contact_atoms_over_3.6_angstrom_from_the_semiconductors": 64, "structure_from_the_learned_potential": {"lattice_angstrom": [[-8.027, 5.676, 0.0], [-4.013, -11.351, 0.0], [-5.316, -0.664, 40.104]], "species": ["Ir", "Ir", "Ir", "Ir", "Ir", "Ir", "Ir", "Ir", "Ta", "Ta", "Ta", "Ta", "Ta", "Ta", "Ta", "Ta", "Ir", "Ir", "Ir", "Ir", "Ir", "Ir", "Ir", "Ta", "Ir", "Ta", "Ta", "Ta", "Ta", "Ta", "Ta", "Ta", "Ge", "Ge", "Ge", "Ge", "Ge", "Ge", "Ge", "Ge", "Ge", "Ir", "Ge", "Ge", "Ge", "Ge", "Ge", "Ge", "Ge", "Ge", "Ge", "Ge", "Ge", "Ge", "Ge", "Ge", "Ge", "Ge", "Ge", "Ge", "Ge", "Ge", "Ge", "Ge", "Ge", "Ge", "Ge", "Ge", "Ge", "Ge", "Ge", "Ge", "Ge", "Ge", "Ge", "Ge", "Ge", "Ge", "Ge", "Ge", "Ge", "Ge", "Ge", "Ge", "Ge", "Ge", "Ge", "Ge", "Ge", "Ge", "Ge", "Ge", "Ge", "Ge", "Ge", "Ge", "Ge", "Ge", "Ge", "Ge", "Ge", "Ge", "Ge", "Ge", "Ge", "Ge", "Ge", "Ge", "Ge", "Ge", "Ge", "Ge", "Ge", "Ge", "Ge", "Ge", "Ge", "Ge", "Ge", "Ge", "Ge", "Ge", "Ge", "Ge", "Ge", "Ge", "Ge", "Ge", "Ge", "Ge", "Ge", "Ge", "Ge", "Ge", "Ge", "Ge", "Ge", "Ge", "Ge", "Ge", "Ge", "Ge", "Ge", "Ge", "Ge", "Ge", "Ge", "Ge", "Ge", "Ge", "Ge", "Ge", "Ge", "Ge", "Ge", "Ge", "Ge", "Ir", "Ge", "Ge", "Ge", "Ge", "Ge", "Ge", "Ta", "Ta", "Ta", "Ta", "Ta", "Ta", "Ir", "Ir", "Ta", "Ir", "Ir", "Ta", "Ir", "Ir", "Ir", "Ir", "Ta", "Ta", "Ta", "Ir", "Ta", "Ta", "Ir", "Ta", "Ta", "Ta", "Ir", "Ir", "Ir", "Ir", "Ir", "Ir", "Ta", "Ta", "Ta", "Ta", "Ta", "Ta", "Ta", "Ta", "Ir", "Ir", "Ir", "Ir", "Ir", "Ir", "Ir", "Ir", "Ir", "Ir", "Ir", "Ir", "Ir", "Ir", "Ir", "Ir", "Ta", "Ta", "Ta", "Ta", "Ta", "Ta", "Ta", "Ta"], "cartesian_positions_angstrom": [[-5.6, -6.345, -16.64], [-3.424, -0.702, -16.522], [-6.502, -9.22, -16.49], [-8.1, 0.698, -16.593], [-9.035, -2.147, -16.508], [-10.083, -4.92, -16.568], [-7.107, 3.58, -16.638], [-4.633, -3.512, -16.581], [-1.796, -2.888, -16.777], [-7.3, -4.222, -16.793], [-6.19, -1.208, -16.618], [-2.846, -5.631, -16.65], [-0.697, 0.108, -16.811], [-5.256, 1.539, -16.512], [-3.72, -8.346, -16.71], [-8.355, -7.106, -16.607], [-5.184, -0.055, -14.355], [-6.678, -2.856, -14.602], [-1.078, -1.377, -14.691], [-7.409, -5.731, -14.525], [-1.908, -4.314, -14.426], [-4.306, 2.757, -14.284], [-2.859, -7.184, -14.396], [-5.7, -7.707, -14.354], [-4.017, -9.928, -14.581], [-8.337, -0.729, -14.264], [-2.663, 0.646, -14.195], [-4.73, -5.035, -14.264], [-10.366, -6.516, -14.277], [-3.751, -2.374, -14.298], [-9.308, -3.77, -14.205], [-7.261, 2.126, -14.336], [-6.655, 0.399, -12.463], [-8.608, -5.838, -12.392], [-5.695, -9.143, -12.203], [-1.88, -3.09, -12.242], [-5.566, -3.065, -12.326], [-4.184, -6.946, -12.182], [-3.798, -0.994, -12.11], [-8.054, 4.248, -12.27], [-5.657, 3.081, -12.142], [-7.704, -1.774, -12.05], [-10.017, -2.58, -11.959], [-8.069, -0.244, -10.142], [-1.989, -4.371, -10.107], [-4.084, -5.667, -10.066], [-6.018, 1.451, -10.101], [-6.003, -4.129, -10.101], [-8.064, -5.444, -10.055], [-5.935, -10.004, -9.945], [-7.98, 5.576, -10.081], [-10.142, -4.132, -10.001], [-3.99, 0.055, -9.928], [-8.026, -7.047, -8.115], [-1.987, -2.91, -8.088], [-6.006, -8.477, -8.029], [-4.021, -7.058, -8.03], [-6.007, 2.846, -8.041], [-3.983, -1.458, -8.006], [-6.01, -2.826, -8.023], [-8.022, -1.434, -7.993], [-8.025, 4.224, -8.033], [-10.064, -2.803, -7.97], [-6.02, -4.257, -6.02], [-6.02, 1.419, -6.02], [-2.007, -4.257, -6.02], [-2.007, 1.419, -6.02], [-10.033, -4.257, -6.02], [-4.013, 0.0, -6.02], [-8.027, -5.676, -6.02], [0.0, 0.0, -6.02], [-4.013, -5.676, -6.02], [-8.027, 0.0, -6.02], [-4.013, -1.419, -4.013], [-8.027, -7.095, -4.013], [-8.027, 4.257, -4.013], [-4.013, -7.095, -4.013], [-8.027, -1.419, -4.013], [-6.02, -8.514, -4.013], [-6.02, -2.838, -4.013], [-10.033, -2.838, -4.013], [-2.007, -2.838, -4.013], [-6.02, 2.838, -4.013], [-2.007, 1.419, -2.007], [-6.02, -4.257, -2.007], [-10.033, -4.257, -2.007], [-2.007, -4.257, -2.007], [-6.02, 1.419, -2.007], [-4.013, -5.676, -2.007], [-4.013, 0.0, -2.007], [-8.027, 0.0, -2.007], [0.0, 0.0, -2.007], [-8.027, -5.676, -2.007], [-4.013, -7.095, 0.0], [-4.013, -1.419, 0.0], [-8.027, -1.419, 0.0], [-8.027, 4.257, 0.0], [-8.027, -7.095, 0.0], [-2.007, -2.838, 0.0], [-6.02, -8.514, 0.0], [-6.02, 2.838, 0.0], [-10.033, -2.838, 0.0], [-6.02, -2.838, 0.0], [-2.007, -4.257, 2.007], [-2.007, 1.419, 2.007], [-6.02, 1.419, 2.007], [-10.033, -4.257, 2.007], [-6.02, -4.257, 2.007], [0.0, 0.0, 2.007], [-4.013, -5.676, 2.007], [-8.027, -5.676, 2.007], [-8.027, 0.0, 2.007], [-4.013, 0.0, 2.007], [-8.027, 4.257, 4.013], [-4.013, -7.095, 4.013], [-8.027, -7.095, 4.013], [-8.027, -1.419, 4.013], [-4.013, -1.419, 4.013], [-10.033, -2.838, 4.013], [-2.007, -2.838, 4.013], [-6.02, -2.838, 4.013], [-6.02, 2.838, 4.013], [-6.02, -8.514, 4.013], [-10.033, -4.257, 6.02], [-2.007, -4.257, 6.02], [-6.02, -4.257, 6.02], [-6.02, 1.419, 6.02], [-2.007, 1.419, 6.02], [-8.027, 0.0, 6.02], [0.0, 0.0, 6.02], [-4.013, 0.0, 6.02], [-8.027, -5.676, 6.02], [-4.013, -5.676, 6.02], [-10.058, -2.772, 7.959], [-5.98, -8.466, 8.006], [-7.995, -1.444, 8.016], [-8.055, 4.179, 7.979], [-4.018, -1.438, 8.003], [-2.035, -2.877, 8.043], [-8.002, -7.091, 8.071], [-4.027, -7.006, 8.072], [-6.01, 2.806, 8.105], [-6.003, -2.869, 8.067], [-10.094, -4.382, 9.776], [-4.018, 0.062, 9.919], [-0.095, -0.042, 9.919], [-6.037, -9.861, 9.999], [-2.026, -4.357, 10.017], [-8.098, -0.121, 10.068], [-7.986, -5.572, 10.032], [-6.123, 1.39, 10.18], [-4.087, -5.661, 10.164], [-6.007, -4.074, 10.239], [-10.233, -3.317, 11.875], [-5.951, -8.752, 12.24], [-8.383, -1.479, 12.172], [-4.009, -7.174, 12.158], [-4.816, -0.13, 12.208], [-1.517, -3.532, 12.255], [-8.249, 4.567, 12.149], [-5.98, -2.378, 12.232], [-2.699, -1.215, 12.452], [-5.721, 2.177, 12.539], [-7.868, -6.272, 12.367], [-3.45, 1.519, 14.235], [-10.896, -5.393, 14.086], [-7.756, 2.858, 14.19], [-9.082, 0.193, 14.26], [-9.993, -2.531, 14.259], [-6.384, -7.101, 14.308], [-9.218, -7.362, 14.165], [-2.88, -3.387, 14.345], [-5.508, -4.125, 14.398], [-8.248, -4.77, 14.42], [-3.838, -6.201, 14.423], [-4.463, -1.289, 14.499], [-1.437, -0.628, 14.59], [-7.319, -2.117, 14.471], [-6.439, 0.52, 14.336], [-4.595, -9.171, 14.636], [-5.362, 2.068, 16.39], [-1.843, -2.297, 16.637], [-8.385, -6.454, 16.537], [-7.089, 4.342, 16.381], [-2.824, -5.023, 16.676], [-7.423, -3.6, 16.695], [-10.172, -4.211, 16.474], [-3.86, -7.722, 16.745], [-4.872, -10.65, 16.802], [-6.383, -0.771, 16.686], [-3.505, -0.001, 16.576], [-6.589, -8.504, 16.601], [-9.084, -1.405, 16.584], [-8.069, 1.411, 16.54], [-4.572, -2.9, 16.666], [-5.583, -5.635, 16.646], [-3.76, 1.671, 18.816], [-11.218, -5.443, 18.949], [-4.698, -1.171, 18.91], [-8.197, 3.088, 18.891], [-5.707, -3.99, 18.956], [-9.214, 0.278, 18.907], [-6.73, -6.836, 18.887], [-10.223, -2.575, 18.927], [-4.982, -8.944, 18.912], [-8.534, -4.736, 18.855], [-1.982, -0.496, 18.905], [-9.502, -7.552, 18.792], [-2.953, -3.304, 18.959], [-6.454, 0.982, 18.841], [-3.968, -6.106, 18.976], [-7.503, -1.88, 18.913], [-7.931, -7.966, 21.157], [-11.477, -3.693, 21.192], [-4.917, 0.576, 21.144], [-8.502, 4.768, 21.188], [-5.973, -2.309, 21.175], [-9.43, 1.96, 21.259], [-6.966, -5.175, 21.149], [-10.404, -0.853, 21.254], [-2.236, 1.244, 21.108], [-9.741, -5.868, 21.162], [-3.215, -1.6, 21.188], [-6.712, 2.684, 21.146], [-4.171, -4.445, 21.254], [-7.722, -0.142, 21.118], [-5.199, -7.278, 21.203], [-8.764, -3.032, 21.149]]}, "structure_relaxed_in_r2scan": {"lattice_angstrom": [[-8.027, 5.676, 0.0], [-4.013, -11.351, 0.0], [-5.272, -0.53, 40.01]], "species": ["Ir", "Ir", "Ir", "Ir", "Ir", "Ir", "Ir", "Ir", "Ta", "Ta", "Ta", "Ta", "Ta", "Ta", "Ta", "Ta", "Ir", "Ir", "Ir", "Ir", "Ir", "Ir", "Ir", "Ta", "Ir", "Ta", "Ta", "Ta", "Ta", "Ta", "Ta", "Ta", "Ge", "Ge", "Ge", "Ge", "Ge", "Ge", "Ge", "Ge", "Ge", "Ir", "Ge", "Ge", "Ge", "Ge", "Ge", "Ge", "Ge", "Ge", "Ge", "Ge", "Ge", "Ge", "Ge", "Ge", "Ge", "Ge", "Ge", "Ge", "Ge", "Ge", "Ge", "Ge", "Ge", "Ge", "Ge", "Ge", "Ge", "Ge", "Ge", "Ge", "Ge", "Ge", "Ge", "Ge", "Ge", "Ge", "Ge", "Ge", "Ge", "Ge", "Ge", "Ge", "Ge", "Ge", "Ge", "Ge", "Ge", "Ge", "Ge", "Ge", "Ge", "Ge", "Ge", "Ge", "Ge", "Ge", "Ge", "Ge", "Ge", "Ge", "Ge", "Ge", "Ge", "Ge", "Ge", "Ge", "Ge", "Ge", "Ge", "Ge", "Ge", "Ge", "Ge", "Ge", "Ge", "Ge", "Ge", "Ge", "Ge", "Ge", "Ge", "Ge", "Ge", "Ge", "Ge", "Ge", "Ge", "Ge", "Ge", "Ge", "Ge", "Ge", "Ge", "Ge", "Ge", "Ge", "Ge", "Ge", "Ge", "Ge", "Ge", "Ge", "Ge", "Ge", "Ge", "Ge", "Ge", "Ge", "Ge", "Ge", "Ge", "Ge", "Ge", "Ge", "Ge", "Ir", "Ge", "Ge", "Ge", "Ge", "Ge", "Ge", "Ta", "Ta", "Ta", "Ta", "Ta", "Ta", "Ir", "Ir", "Ta", "Ir", "Ir", "Ta", "Ir", "Ir", "Ir", "Ir", "Ta", "Ta", "Ta", "Ir", "Ta", "Ta", "Ir", "Ta", "Ta", "Ta", "Ir", "Ir", "Ir", "Ir", "Ir", "Ir", "Ta", "Ta", "Ta", "Ta", "Ta", "Ta", "Ta", "Ta", "Ir", "Ir", "Ir", "Ir", "Ir", "Ir", "Ir", "Ir", "Ir", "Ir", "Ir", "Ir", "Ir", "Ir", "Ir", "Ir", "Ta", "Ta", "Ta", "Ta", "Ta", "Ta", "Ta", "Ta"], "cartesian_positions_angstrom": [[-5.47, -6.429, -16.615], [-3.292, -0.797, -16.546], [-6.401, -9.278, -16.482], [-7.969, 0.635, -16.555], [-8.917, -2.2, -16.491], [-9.937, -5.04, -16.516], [-6.995, 3.464, -16.603], [-4.546, -3.609, -16.574], [-1.692, -3.012, -16.741], [-7.169, -4.32, -16.791], [-6.06, -1.273, -16.641], [-2.719, -5.739, -16.552], [-0.559, -0.0, -16.78], [-5.126, 1.453, -16.516], [-3.563, -8.424, -16.674], [-8.224, -7.245, -16.564], [-5.044, -0.151, -14.414], [-6.61, -2.916, -14.634], [-0.952, -1.487, -14.661], [-7.314, -5.774, -14.519], [-1.755, -4.33, -14.405], [-4.11, 2.703, -14.146], [-2.712, -7.3, -14.29], [-5.578, -7.759, -14.355], [-3.962, -10.036, -14.605], [-8.211, -0.772, -14.249], [-2.54, 0.535, -14.231], [-4.63, -5.102, -14.235], [-10.301, -6.632, -14.244], [-3.677, -2.49, -14.307], [-9.173, -3.822, -14.231], [-7.091, 1.991, -14.33], [-6.453, 0.284, -12.484], [-8.591, -5.857, -12.413], [-6.032, -9.205, -12.208], [-1.791, -3.116, -12.232], [-5.486, -3.185, -12.362], [-4.181, -7.017, -12.183], [-3.629, -0.969, -12.144], [-8.007, 4.26, -12.216], [-5.646, 2.961, -12.108], [-7.592, -1.839, -12.051], [-9.909, -2.734, -11.959], [-8.026, -0.248, -10.164], [-1.967, -4.385, -10.116], [-4.046, -5.716, -10.079], [-6.033, 1.428, -10.012], [-5.982, -4.178, -10.099], [-8.057, -5.488, -10.052], [-6.016, -9.964, -9.911], [-8.026, 5.64, -10.077], [-10.132, -4.145, -9.951], [-4.012, 0.001, -9.928], [-8.035, -7.05, -8.091], [-1.968, -2.918, -8.088], [-6.018, -8.466, -7.995], [-4.021, -7.069, -8.019], [-6.014, 2.868, -8.011], [-3.98, -1.483, -7.992], [-6.003, -2.847, -8.023], [-8.002, -1.431, -8.004], [-8.028, 4.248, -8.043], [-10.053, -2.787, -7.953], [-6.02, -4.257, -6.02], [-6.02, 1.419, -6.02], [-2.007, -4.257, -6.02], [-2.007, 1.419, -6.02], [-10.033, -4.257, -6.02], [-4.013, 0.0, -6.02], [-8.027, -5.676, -6.02], [0.0, 0.0, -6.02], [-4.013, -5.676, -6.02], [-8.027, 0.0, -6.02], [-4.013, -1.419, -4.013], [-8.027, -7.095, -4.013], [-8.027, 4.257, -4.013], [-4.013, -7.095, -4.013], [-8.027, -1.419, -4.013], [-6.02, -8.514, -4.013], [-6.02, -2.838, -4.013], [-10.033, -2.838, -4.013], [-2.007, -2.838, -4.013], [-6.02, 2.838, -4.013], [-2.007, 1.419, -2.007], [-6.02, -4.257, -2.007], [-10.033, -4.257, -2.007], [-2.007, -4.257, -2.007], [-6.02, 1.419, -2.007], [-4.013, -5.676, -2.007], [-4.013, 0.0, -2.007], [-8.027, 0.0, -2.007], [0.0, 0.0, -2.007], [-8.027, -5.676, -2.007], [-4.013, -7.095, 0.0], [-4.013, -1.419, 0.0], [-8.027, -1.419, 0.0], [-8.027, 4.257, 0.0], [-8.027, -7.095, 0.0], [-2.007, -2.838, 0.0], [-6.02, -8.514, 0.0], [-6.02, 2.838, 0.0], [-10.033, -2.838, 0.0], [-6.02, -2.838, 0.0], [-2.007, -4.257, 2.007], [-2.007, 1.419, 2.007], [-6.02, 1.419, 2.007], [-10.033, -4.257, 2.007], [-6.02, -4.257, 2.007], [0.0, 0.0, 2.007], [-4.013, -5.676, 2.007], [-8.027, -5.676, 2.007], [-8.027, 0.0, 2.007], [-4.013, 0.0, 2.007], [-8.027, 4.257, 4.013], [-4.013, -7.095, 4.013], [-8.027, -7.095, 4.013], [-8.027, -1.419, 4.013], [-4.013, -1.419, 4.013], [-10.033, -2.838, 4.013], [-2.007, -2.838, 4.013], [-6.02, -2.838, 4.013], [-6.02, 2.838, 4.013], [-6.02, -8.514, 4.013], [-10.033, -4.257, 6.02], [-2.007, -4.257, 6.02], [-6.02, -4.257, 6.02], [-6.02, 1.419, 6.02], [-2.007, 1.419, 6.02], [-8.027, 0.0, 6.02], [0.0, 0.0, 6.02], [-4.013, 0.0, 6.02], [-8.027, -5.676, 6.02], [-4.013, -5.676, 6.02], [-10.063, -2.764, 7.948], [-5.97, -8.444, 7.972], [-7.988, -1.466, 7.984], [-8.045, 4.182, 7.987], [-4.011, -1.439, 8.009], [-2.023, -2.868, 8.033], [-7.995, -7.078, 8.072], [-4.019, -6.99, 8.062], [-5.993, 2.82, 8.083], [-5.995, -2.875, 8.072], [-10.092, -4.331, 9.787], [-3.964, 0.075, 9.907], [-0.058, -0.037, 9.926], [-5.991, -9.858, 9.932], [-2.003, -4.347, 9.996], [-8.101, -0.135, 10.005], [-8.003, -5.545, 10.034], [-6.114, 1.37, 10.144], [-4.076, -5.646, 10.158], [-6.004, -4.063, 10.266], [-10.379, -3.332, 11.909], [-6.042, -8.732, 12.133], [-8.388, -1.406, 12.152], [-4.044, -7.137, 12.15], [-4.781, -0.047, 12.201], [-1.418, -3.602, 12.26], [-8.196, 4.586, 12.186], [-5.986, -2.267, 12.22], [-2.676, -1.266, 12.406], [-5.692, 2.244, 12.504], [-8.044, -6.253, 12.365], [-3.318, 1.629, 14.206], [-10.769, -5.236, 14.091], [-7.736, 2.928, 14.254], [-9.042, 0.206, 14.253], [-9.814, -2.494, 14.243], [-6.358, -7.029, 14.158], [-9.245, -7.349, 14.215], [-2.821, -3.247, 14.271], [-5.351, -4.085, 14.337], [-8.037, -4.805, 14.533], [-3.768, -6.177, 14.404], [-4.382, -1.156, 14.486], [-1.407, -0.523, 14.527], [-7.178, -2.094, 14.563], [-6.406, 0.6, 14.312], [-4.562, -9.086, 14.597], [-5.301, 2.146, 16.452], [-1.807, -2.182, 16.625], [-8.381, -6.47, 16.594], [-7.073, 4.411, 16.405], [-2.807, -4.899, 16.627], [-7.385, -3.478, 16.762], [-10.031, -4.178, 16.482], [-3.753, -7.614, 16.66], [-4.803, -10.547, 16.747], [-6.282, -0.563, 16.719], [-3.431, 0.094, 16.562], [-6.516, -8.409, 16.508], [-8.987, -1.304, 16.574], [-8.035, 1.495, 16.522], [-4.54, -2.784, 16.578], [-5.597, -5.579, 16.513], [-3.606, 1.778, 18.793], [-11.132, -5.35, 18.876], [-4.593, -1.095, 18.855], [-8.122, 3.174, 18.834], [-5.612, -3.948, 18.888], [-9.114, 0.354, 18.842], [-6.626, -6.768, 18.837], [-10.109, -2.505, 18.837], [-4.874, -8.86, 18.858], [-8.442, -4.679, 18.882], [-1.898, -0.403, 18.899], [-9.451, -7.499, 18.824], [-2.891, -3.224, 18.915], [-6.373, 1.074, 18.865], [-3.899, -6.037, 18.888], [-7.386, -1.792, 18.899], [-7.807, -7.909, 21.105], [-11.348, -3.634, 21.094], [-4.78, 0.633, 21.094], [-8.366, 4.813, 21.121], [-5.832, -2.264, 21.107], [-9.313, 2.019, 21.167], [-6.853, -5.137, 21.111], [-10.285, -0.8, 21.129], [-2.109, 1.322, 21.103], [-9.63, -5.81, 21.134], [-3.108, -1.54, 21.152], [-6.617, 2.713, 21.147], [-4.087, -4.408, 21.177], [-7.612, -0.09, 21.109], [-5.095, -7.224, 21.158], [-8.648, -2.965, 21.122]]}}], "notes_on_the_results": {"notes": ["at hole barriers under 0.02 eV the Fermi level is inside r²SCAN's own valence band, whose holes may hold the barrier up", "the search could add or remove atoms at the chemical potentials given, as if from a reservoir, and the interface energy includes what that gained; had the two crystals been their only source, with pure elements left over, the same cells would give 1.29 J/m², or less if those elements reacted in turn"]}, "run_times": ["structure search with the learned potential PET-MAD, 3 runs (226 to 229 atoms): 1,408 to 1,480 s each on 16 vCPUs (AMD EPYC).", "r²SCAN relaxation in our DFT code, 3 runs (226 to 229 atoms): 366 to 1,653 s each on 60 vCPUs (AMD EPYC, Intel Xeon).", "r²SCAN single point in our DFT code (226 atoms): 1,674 s on 60 vCPUs (AMD EPYC).", "r²SCAN single point in our DFT code, 2 runs (228 to 229 atoms): 254 to 423 s each on 60 vCPUs (AMD EPYC, Intel Xeon)."]}